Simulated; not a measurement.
{"formula": "Zn2GeSiP4", "space_group": "I-4", "property": "point defect", "of": {"defect": "As on Si's site"}, "method": {"name": "DD-RSH-CAM supercell at one k-point, with the atoms held where r²SCAN left them after a search in PBEsol, and corrected for its size", "program": "VASP 6.6.1, with our DFT code for the band gap and the permittivities, and pydefect 0.10.1 for the correction", "known_error": "Seventeen donors' levels were 0.19 eV from measured ones on average, but the six deeper than 0.1 eV were 0.4 off and the worst 1.7."}, "notes": ["Charges from +1 to −1 were calculated, in a supercell of 48 atoms whose images lie 10.1 Å apart. There, at one mean-value k-point, away from Γ, VASP relaxed eleven defect structures with PBEsol, and then, with r²SCAN, the best at each charge that the defect held. A relaxation stops, often at its first step in the second functional, once it is predicted to gain under 4 meV more in the first or 8 meV in the second, and that gain is counted. One that runs out of steps may have up to 50 meV left. The size correction (after Kumagai and Oba) uses a static permittivity of 11.7 to 11.9 by axis.", "Only the nearest neighbours are listed, so longer bonds may be left out.", "The remaining notes are on the crystal's structure and ground state.", "The gap in r²SCAN is typically 20 to 30% too narrow, by our tests."], "caution": "Some of these results are doubtful; see the notes after them.", "values": {"host_band_gap_eV": 1.95, "stable_charges": [1, 0, -1], "transition_levels": [{"charges": "+1/0", "above_valence_band_eV": 1.57, "below_conduction_band_eV": 0.38}, {"charges": "0/-1", "above_valence_band_eV": 1.9, "below_conduction_band_eV": 0.05}]}, "structure": {"cell": {"a": 5.413, "c": 10.595}, "sites": [["Zn", "2a", 0, 0, 0], ["Zn", "2c", 0, 0.5, 0.25], ["Ge", "2b", 0, 0, 0.5], ["Si", "2d", 0, 0.5, 0.75], ["P", "8g", 0.2395, 0.2563, 0.6277]], "relaxed_in": "r²SCAN", "starting_structure": "a calculated one from the Open Quantum Materials Database"}, "ground_state": {"method": "r²SCAN", "program": "our DFT code", "energy_above_hull_meV_per_atom": 0, "magnetic_order": "none"}, "notes_on_the_results": {"notes": ["VASP then ran DD-RSH-CAM on three of the defect's structures and on the perfect cell, with the atoms held. Those are the states that were stable in r²SCAN or might become so, and the hybrid hasn't tested any other charge. The valence-band top is the perfect cell's highest level, moved by r²SCAN's step from its k-point to the true top, and the gap of 2.0 eV is DD-RSH-CAM's by our DFT code. DD-RSH-CAM's share of exact exchange falls from 100% at short range to 10% at long range, which is the inverse of the crystal's electronic permittivity, and is half way between at 0.4 Å.", "As the Fermi level rises through the gap, the defect's charge goes from +1 to 0, then −1. (+1/0) lies 1.57 eV above the valence-band top and 0.38 eV below the conduction-band bottom. (0/−1) lies 1.90 eV above the valence-band top and 0.05 eV below the conduction-band bottom.", "Counting from the valence-band top, the study from r²SCAN's energies, in HSE06's gap of 1.9 eV, has (+1/0) at 1.38 eV; (0/−1) at 1.80 eV. That puts (+1/0) 0.50 eV and (0/−1) 0.09 eV below HSE06's conduction-band bottom.", "At a charge of +1, it has 4 P at 2.33 Å, where Si had 4 P at 2.26 Å. At a charge of 0, with one unpaired electron and 80% of the atoms' spin on four P and one As, it has 4 P at 2.40 Å, where Si had 4 P at 2.26 Å. At a charge of −1, it has 4 P at 2.40 to 2.48 Å, where Si had 4 P at 2.26 Å.", "The level (0/−1) lies so near the conduction-band bottom that the charge −1 may not be stable."]}, "run_times": {"this_property": ["Our DFT code, r²SCAN DFPT permittivity and Born charges with their ground state (8 atoms, 5×5×5 k-mesh, further k-points of its own for the field's response): 12 s on 16 vCPUs (AMD EPYC).", "Our DFT code, RPA@r²SCAN dielectric matrix at one q-point with its ground state (8 atoms, 4 k-points, 647 empty bands, 150 eV screening cutoff): 10 s on 16 vCPUs (AMD EPYC).", "Our DFT code, DD-RSH-CAM single point (8 atoms, 5×5×5 k-mesh): 57 s on 16 vCPUs (AMD EPYC).", "Our DFT code, DD-RSH-CAM's screened stand-in single point with band energies (8 atoms, 5×5×5 k-mesh, bands at 3 k-points): 85 s on 16 vCPUs (AMD EPYC).", "Our DFT code, r²SCAN single point (8 atoms, 75 k-points): 7 s on 4 vCPUs (AMD EPYC).", "Our DFT code, HSE06 single point with band energies, 2 runs (8 atoms, 5×5×5 k-mesh): 62 s (bands at 1 k-point) and 91 s (bands at 3 k-points) on 16 vCPUs (AMD EPYC).", "Our DFT code, r²SCAN single point with band energies (8 atoms, 128 k-points, bands at 4 k-points): 10 s on 4 vCPUs (AMD EPYC).", "Our DFT code, r²SCAN DFPT Γ-point phonons, permittivity and Born charges with their ground state (8 atoms, 5×5×5 k-mesh, further k-points of its own for the field's response): 27 s on 16 vCPUs (AMD EPYC).", "pydefect, finite-size charge corrections, 17 runs: 2 to 3 s each on 4 vCPUs, summing to 36 s.", "Its runs, timed or not, include those on the perfect crystal, and the semilocal search for the defect's structures."]}}